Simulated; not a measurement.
{"formula": "CsTeF5", "space_group": "Pnma", "property": "electric field gradients and quadrupole couplings", "method": {"name": "r²SCAN", "program": "dft", "known_error": "In our tests on 74 crystals, 83 quadrupole couplings of various elements lay typically 10% from the measured ones, and within 25% four times in five, though small ones can be far off."}, "notes": ["The gradients are for atoms at rest. Vzz is the tensor's principal value of largest size. A coupling is the size of eQVzz/h, for the isotope's tabulated quadrupole moment Q (Stone, IAEA, INDC(NDS)-0833, 2021). A site's number counts its element's sites in the structure's order.", "Spin–orbit coupling is left out, which can move the gradients at and beside Te. In our tests it moved some heavy elements' by next to nothing, and Bi's in Bi₂Se₃ by over half.", "The remaining notes are on the crystal's structure and ground state.", "The gap of a halide in r²SCAN is typically 25 to 35% too narrow, by our tests."], "values": {"sites": {"Cs": {"Vzz_1e21_V_per_m2": 2.96, "asymmetry": 0.26, "Vzz_axis": "at 65° to its shortest bond (to F)", "isotope": "133Cs", "quadrupole_coupling_size_MHz": 0.246, "highest_NQR_line_MHz": 0.052}, "Te": {"Vzz_1e21_V_per_m2": -38.2, "asymmetry": 0.02}, "F1": {"Vzz_1e21_V_per_m2": 18.2, "asymmetry": 0.03}, "F2": {"Vzz_1e21_V_per_m2": 11.9, "asymmetry": 0.18}, "F3": {"Vzz_1e21_V_per_m2": 11.8, "asymmetry": 0.15}}}, "structure": {"cell": {"a": 10.187, "b": 6.659, "c": 8.269}, "sites": [["Cs", "4c", 0.1693, 0.25, 0.1344], ["Te", "4c", 0.069, 0.25, 0.6381], ["F", "4c", 0.2496, 0.25, 0.6937], ["F", "8d", 0.0702, 0.0382, 0.8071], ["F", "8d", 0.136, 0.0468, 0.4809]], "relaxed_in": "r²SCAN", "starting_structure": "a calculated one from the Materials Project"}, "ground_state": {"method": "r²SCAN", "program": "dft", "energy_above_hull_meV_per_atom": 0, "magnetic_order": "none"}, "run_times": {"this_property": ["r²SCAN single point with electric field gradients (28 atoms, 72 k-points): 13 s on 16 vCPUs (AMD EPYC)."]}}